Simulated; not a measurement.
{"formula": "KTl2CeCl6", "space_group": "P2_1/c", "property": "refractive index and optical absorption", "method": {"name": "r²SCAN+U by independent particles, moved to HSE06's gap, without excitons, local fields, phonons or spin–orbit coupling", "program": "dft", "known_error": "We have no test on magnets, and in our tests on 54 other crystals with direct gaps over 1.2 eV, it missed the refractive index measured below the gap by 3% on average."}, "notes": ["Spin–orbit coupling, which is left out, splits a partly filled f shell, and may change the gap and this spectrum markedly.", "The onsets share the error of HSE06's gap. We have no test on such magnets, and in our tests on 44 magnetic insulators of 3d metals HSE06 missed the measured gap by 0.7 eV on average.", "Coordinates of k are in the reciprocal axes of the conventional cell.", "The remaining notes are on the crystal's structure and ground state.", "In our tests on UO₂, CeO₂ and CeF₃, the gap in r²SCAN+U was about 1 to 3 eV too narrow (against the measured gaps in Chen and Kaltsoyannis, J. Phys. Chem. C 126, 11426, 2022; Lukens et al., Chemical Science, 2023; and Itoh et al., Journal of Luminescence, 2009).", "r²SCAN+U can choose the wrong magnetic order, or give one to a crystal that really has none."], "caution": "Some of these results are doubtful; see the notes after them.", "values": {"refractive_index_at_long_wavelengths": 1.69, "electronic_permittivity": 2.85, "refractive_index_at_589_nm": 1.71, "refractive_index_at_589_nm_by_polarisation": {"at 18° from c": 1.7, "at 15° from a": 1.72, "along b": 1.72}, "birefringence_at_long_wavelengths": 0.018, "birefringence_at_589_nm": 0.019, "abbe_number": 47, "onset_of_direct_absorption_at_1_per_μm_eV": 5.96, "onset_above_band_gap_eV": 1.3, "onset_of_direct_absorption_at_10_per_μm_eV": 7.5, "direct_absorption_at_589_nm_per_μm": 0, "efficiency_of_an_ideal_solar_cell_0.5_μm_thick_by_direct_absorption_percent": 0.0}, "structure": {"cell": {"a": 7.443, "b": 8.206, "c": 12.775, "beta": 122.27}, "sites": [["K", "2a", 0, 0, 0], ["Tl", "4e", 0.2074, 0.0765, 0.7368], ["Ce", "2d", 0.5, 0, 0.5], ["Cl", "4e", 0.1438, 0.1699, 0.4541], ["Cl", "4e", 0.2566, 0.7182, 0.423], ["Cl", "4e", 0.3978, 0.0604, 0.2611]], "relaxed_in": "r²SCAN+U (U = 1 eV on Ce)", "starting_structure": "a calculated one from the Alexandria database"}, "ground_state": {"method": "r²SCAN+U", "program": "dft", "energy_above_hull_meV_per_atom": 26, "magnetic_order": "ferromagnetic", "kind_of_order_is_decided_in_this_method": false}, "notes_on_the_results": {"notes": ["Every transition is moved up by 2.50 eV, which makes the least direct gap 4.67 eV, as in HSE06. That is also its band gap.", "The transition across r²SCAN+U's least direct gap, at the zone-boundary point k = (0.5, 0, 0), is forbidden or nearly so: its Kane energy 2|p|²/m is under 0.01 eV. The first transition at that point whose mean Kane energy is 1 eV or more lies 2.77 eV higher.", "Direct absorption that is under 1 per μm, but can still matter in a thick piece, begins at the least direct gap of 4.67 eV.", "Some polarisation reaches 1 per μm at 5.87 eV, and at 6.15 eV all of them do, a spread of 0.27 eV. The first polarisation lies along b and the last along b, 0° apart. In between, the strongest absorption falls back to 1.6 per μm, at 6.12 eV.", "Up to 12 eV, the mean ε₂, smoothed by 0.1 eV, has peaks of 6.6 at 9.1 eV and 4.3 at 11.5 eV.", "The shift exceeds the gap that it corrects, so the strength of the absorption near the edge is uncertain. Where that absorption is strong, the index is uncertain too, even at long wavelengths. In a magnet one shift for all transitions is crude, and those within an ion's own shell, which colour many such crystals, are missing. With Tl, spin–orbit coupling could lower the edge by anything from almost nothing to about 1.2 eV, and no value from this spectrum is corrected for that. If p, d or f levels of Tl form a band edge, spin–orbit coupling mixes them, which can brighten a weak or forbidden transition, though not one that parity forbids, and can shrink the spread between polarisations. r²SCAN+U misplaces the f levels of Ce, so the transitions from or to them are unreliable.", "The remaining notes are on the crystal's structure and ground state.", "The magnetic order is undecided, since the lowest states are too close to rank with confidence. The spins lie 7.4 Å or more apart and hardly couple, so they would be paramagnetic at all but the lowest temperatures."]}, "run_times": {"this_property": ["HSE06 single point with band energies (20 atoms, 12 k-points, bands at 8 k-points, spin-polarised): 13 min on 32 vCPUs (Intel Xeon).", "r²SCAN+U single point with independent-particle optics, 2 runs (20 atoms, 60 k-points, spin-polarised): 2.5 min (1 k-point for the optics, 64 empty bands) and 15 min (138 empty bands, k·p interpolation between the k-points) on 16 vCPUs.", "Together these used 12 vCPU-hours."]}}